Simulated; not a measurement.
{"formula": "CoPt9Al2", "space_group": "P4/mmm", "property": "magnetic ground state among collinear orders", "method": {"name": "r²SCAN", "program": "dft", "known_error": "On metals of V to Ni other than oxides and halides in our tests, it told rightly whether a magnet has a net moment or is an antiferromagnet in 82 of 96, made strong magnets' net moments 14% too large on average, and gave moments to 13 of 22 that have no magnetic order. Its competing phases and elements may have used any of our builds. Put on one zero, their energies agreed within 0.13 meV per atom in nine of ten, but about one magnetic run in fifty ended in another state."}, "notes": ["The moments are spins alone, and a site's is that within a sphere whose radius is about 0.4 of its atom's shortest bond.", "A label such as Pt1 counts that element's sites, in the structure's order.", "The values with spin–orbit coupling rest on a further run, with no atom moved and the spins started along c. All the others leave it out.", "The polarisation is averaged over about 0.1 eV.", "Moments that are too large can reverse the polarisation's sign, as they do in iron.", "r²SCAN puts the magnetic metals Cr, Fe and Co too low in energy beside many of their compounds, so one that has been made can seem unstable, most of all where that element is among its competing phases.", "In our tests r²SCAN made most magnetic metals' net moments too large, a few by over half. A weak moment can be several times too large, and even a large one may not be real."], "caution": "Some of these results are doubtful; see the notes after them.", "values": {"magnetic_order": "ferromagnetic", "kind_of_order_is_decided_in_this_method": true, "net_moment_μB_per_formula_unit": 3.42, "magnetisation_T": 0.23, "site_moments_μB": {"Co": 2.39, "Pt1": 0.22, "Pt2": 0.06, "Pt3": 0.09, "Pt4": 0.17}, "spin_polarisation_at_fermi_level_percent": 5, "with_spin_orbit": {"sizes_of_spin_moments_μB": {"Co": 2.4, "Pt": {"from": 0.05, "to": 0.23}}, "net_spin_moment_μB_per_formula_unit": 3.46}, "without_it_on_the_same_k_points": {"sizes_of_spin_moments_μB": {"Co": 2.41, "Pt": {"from": 0.07, "to": 0.24}}, "net_spin_moment_μB_per_formula_unit": 3.59}, "list_of_orders": [{"order": "parallel spins", "energy_meV_per_magnetic_atom": 0}, {"order": "spins opposed in none of the Co–Co pairs at 3.88 Å and all at 11.67 Å", "energy_meV_per_magnetic_atom": 11.6}, {"order": "spins opposed in all of the Co–Co pairs at 3.88 Å and all at 11.67 Å", "energy_meV_per_magnetic_atom": 14.7}, {"order": "spins opposed in all of the Co–Co pairs at 3.88 Å and half at 11.67 Å", "energy_meV_per_magnetic_atom": 18.1}]}, "structure": {"cell": {"a": 3.881, "c": 11.672}, "sites": [["Co", "1a", 0, 0, 0], ["Pt", "1c", 0.5, 0.5, 0], ["Pt", "2e", 0, 0.5, 0.5], ["Pt", "2h", 0.5, 0.5, 0.3334], ["Pt", "4i", 0, 0.5, 0.166], ["Al", "2g", 0, 0, 0.3324]], "relaxed_in": "r²SCAN", "starting_structure": "a calculated one from the Alexandria database"}, "ground_state": {"method": "r²SCAN", "program": "dft", "energy_above_hull_meV_per_atom": 18}, "notes_on_the_results": {"notes": ["By their coarse meshes of k-points, the list's energies can be several meV off.", "This is the lowest state found from eight collinear starts. The list's distances and energies, per Co, are from rougher runs with fewer k-points, on the structure relaxed from parallel spins. With the full k-points, and relaxed only where that promised a gain, the best other state lies 8.4 meV per Co higher. The list leaves out further states, from +26 up."]}}